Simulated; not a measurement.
{"formula": "FeP4", "space_group": "C2/c", "property": "Seebeck coefficient against doping and temperature", "of": {"carriers": "electrons"}, "method": {"name": "Boltzmann equation at a constant relaxation time, on HSE06's bands with spin–orbit coupling, as our own script fitted them to its levels and r²SCAN's", "program": "The DFT code and BoltzTraP2 26.3.1", "known_error": "In our only tests with gaps over 1 eV in r²SCAN, on three oxides and TiCoSb, whose gaps reach 2.2 eV, it fell short of all 14 measured coefficients, typically by a third."}, "notes": ["BoltzTraP2 interpolated the bands from 480 k-points that symmetry leaves distinct, and misses further points near the edges by about 3 meV.", "Each mass is that of one parabolic band with as many electrons and the same conductivity or Seebeck coefficient.", "The values without an axis are for grains of all orientations side by side. In so low a symmetry the axes are the conductivity's principal ones, which are found anew at each doping and temperature.", "While one sign of carrier conducts, the coefficient depends on how the relaxation time changes with energy, and not on its length. The second set of values has scattering in proportion to the density of states, which in doped crystals missed measurements by more, nearly always falling short, and sometimes had the wrong sign.", "Doping only moves the Fermi level in the static crystal's bands, which is crude at 10²¹ per cm³. Phonon drag and polarons are left out, and whether the crystal can be so doped or so heated isn't calculated.", "The remaining notes are on the crystal's structure and ground state.", "The gap in r²SCAN is typically 20 to 30% too narrow, by our tests."], "caution": "Some of these results are doubtful; see the notes after them.", "values": {"seebeck_coefficient_microvolt_per_K": null}, "structure": {"cell": {"a": 5.044, "b": 10.38, "c": 11.067, "beta": 91.23}, "sites": [["Fe", "4c", 0.25, 0.25, 0], ["Fe", "4e", 0, 0.576, 0.25], ["P", "8f", 0.0395, 0.407, 0.5498], ["P", "8f", 0.0605, 0.1032, 0.5241], ["P", "8f", 0.2009, 0.0721, 0.7161], ["P", "8f", 0.201, 0.2326, 0.2075]], "relaxed_in": "r²SCAN", "starting_structure": "a measured one from the Crystallography Open Database"}, "ground_state": {"method": "r²SCAN", "program": "dft", "energy_above_hull_meV_per_atom": 0, "magnetic_order": "none"}, "notes_on_the_results": {"notes": ["The fit to HSE06's levels misses by more than our check allows. So the figures are only a guide, and aren't counted as this crystal's values.", "The bands are r²SCAN's, corrected by a fit to HSE06's own levels at 63 k-points. Near the edges the fit misses a point that is left out of it by about 31 meV, on average.", "The bands have a gap of 1.72 eV, against a gap of 1.09 eV in r²SCAN with spin–orbit coupling.", "Within 0.3 eV of their bottom, the conduction bands have minima at the zone-boundary point k = (0, 1, 0) (one valley), at a point near k = (0.26, 0, 0.47) (2 valleys, 0.17 eV higher) and at Γ (one valley, 0.23 eV higher). Here k is in the reciprocal axes of the conventional cell. Near the conduction band's bottom the fit misses one of HSE06's own levels by 74 meV, so a valley there may be only the fit's, and the electrons' masses and coefficients may be well off. Valleys with a barrier of under 15 meV between them count as one.", "The undoped values hang on the gap, and the coefficient above all on the assumption that electrons and holes have the same relaxation time. At 900 K the two sets disagree even in its sign, so the bands alone don't settle it. At 900 K they hold only for a perfect crystal, since a real one's defects can outnumber so few carriers. At 900 K the coefficient can be tens of μV/K off, since the sums count no state over 18 kT from the Fermi level. At 300 and 600 K the gap is too wide for the sums to give them.", "The highest power factor is sought among the dopings of 10¹⁷ to 10²¹ per cm³ that give the coefficient the carriers' own sign, and leave the Fermi level within 0.5 eV of the gap. At 600 and 900 K it is still rising at one of those limits. At 300 K its coefficient is under 100 μV/K in size, so the carriers' own conduction of heat would leave a poor thermoelectric."]}, "run_times": {"this_property": ["r²SCAN+SOC single point with band energies, 10 runs (20 atoms, 30 k-points): from 8 s (bands at 9 k-points) to 87 s (bands at 83 k-points) on 16 vCPUs (AMD EPYC), summing to 7.3 min.", "Gaussian-process model of a hybrid's correction to the bands, 5 runs: 2 to 4 s each on 4 vCPUs (AMD EPYC), summing to 14 s.", "HSE06+SOC single point with band energies, 5 runs (20 atoms, 20 k-points, light settings): from 71 s (bands at 9 k-points) to 94 s (bands at 12 k-points) on 32 vCPUs (AMD EPYC), summing to 6.8 min.", "BoltzTraP2, band interpolation and Boltzmann transport (20 atoms, 18 bands, 480 irreducible k-points): 5 s on 4 vCPUs (AMD EPYC).", "BoltzTraP2, band interpolation and search for valleys (20 atoms, 18 bands, 480 irreducible k-points): 3 s on 4 vCPUs (AMD EPYC).", "Together these used 5.6 vCPU-hours."]}}